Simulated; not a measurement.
{"formula": "SrHfVO5", "space_group": "C2/c", "property": "phonon spectrum", "method": {"name": "harmonic phonons by finite displacements in r²SCAN+U", "program": "Our DFT code for the forces and phonopy 4.13 for the interpolation, with our own scripts for the force constants and sums", "known_error": "In our tests of r²SCAN, 11 of 136 crystals with a measured structure had an imaginary mode, and in 7 crystals whose lowest mode was at 20i to 73i cm⁻¹, VASP's lay within 9 cm⁻¹ of it."}, "notes": ["The LO–TO splitting is from Born charges and ε∞ found by perturbation theory in our DFT code with PBEsol+U, on the crystal as relaxed in PBEsol+U, with a U of 2.4 eV on V, so the longitudinal modes and the highest frequency are less sure than the rest.", "The zone's boundary is listed only where a wave doubles the cell.", "A negative frequency is an imaginary one.", "Wavevectors q are in the reciprocal axes of the conventional cell. After ≡ comes the shortest equivalent one.", "The values leave out spin–orbit coupling.", "The remaining notes are on the crystal's structure and ground state.", "r²SCAN+U can choose the wrong magnetic order, or give one to a crystal that really has none.", "A U can give moments to a compound with one d electron that really has none, as it does the metal SrVO₃, and VO₂, whose ions really pair."], "caution": "Some of these results are doubtful; see the notes after them.", "values": {"has_imaginary_modes": true, "most_imaginary_frequency_cm-1": -11, "most_imaginary_at": "q = (0, 2/3, 0)", "highest_frequency_cm-1": 865, "optical_frequencies_at_gamma_cm-1": [44, 49, 91, 93, 99, 132, 136, 138, 149, 168, 174, 175, 198, 207, 209, 211, 216, 227, 242, 262, 268, 280, 323, 329, 333, 341, 350, 388, 389, 391, 394, 419, 436, 449, 487, 530, 575, 607, 666, 676, 679, 695, 784, 817, 865], "frequencies_at_zone_boundary_cm-1": {"q = (1, 0, 0) ≡ (0, 1, 0)": [17, 44, 62, 77, 98, 99, 114, 117, 121, 130, 141, 160, 163, 169, 176, 201, 207, 210, 220, 237, 243, 258, 267, 293, 294, 294, 301, 306, 357, 366, 378, 382, 391, 394, 427, 444, 454, 473, 536, 629, 635, 650, 674, 708, 783, 784, 841, 846], "q = (1/2, 1/2, 0)": [28, 56, 62, 63, 88, 96, 115, 125, 129, 145, 146, 156, 160, 176, 185, 189, 189, 208, 215, 229, 243, 258, 267, 269, 289, 307, 308, 334, 348, 360, 383, 393, 394, 409, 418, 435, 464, 475, 536, 602, 634, 672, 684, 688, 785, 785, 813, 865], "q = (1/2, 1/2, 1/2)": [42, 54, 77, 77, 85, 102, 109, 121, 130, 135, 152, 156, 166, 185, 188, 191, 197, 211, 218, 233, 238, 250, 269, 276, 276, 305, 314, 324, 349, 365, 382, 385, 400, 412, 414, 434, 450, 459, 610, 614, 640, 652, 689, 698, 760, 785, 830, 856], "q = (0, 0, 1/2)": [47, 47, 62, 62, 86, 86, 106, 106, 133, 133, 151, 151, 178, 178, 192, 192, 206, 206, 221, 221, 237, 237, 268, 268, 306, 306, 334, 334, 349, 349, 383, 383, 396, 396, 428, 428, 459, 459, 586, 586, 658, 658, 683, 683, 793, 793, 848, 848], "q = (1, 0, 1/2) ≡ (0, 1, 1/2)": [52, 52, 86, 86, 96, 96, 118, 118, 136, 136, 141, 141, 171, 171, 180, 180, 213, 213, 237, 237, 259, 259, 273, 273, 281, 281, 334, 334, 343, 343, 377, 377, 409, 409, 413, 413, 450, 450, 628, 628, 659, 659, 670, 670, 783, 783, 838, 838]}, "dispersion_cm-1": {"(ζ, 0, 0)": {"ζ = 0": [0, 0, 0, 44, 52, 93, 95, 99, 132, 136, 145, 164, 168, 175, 183, 207, 208, 209, 216, 227, 240, 242, 262, 280, 323, 329, 332, 333, 342, 350, 388, 389, 391, 410, 419, 436, 449, 487, 538, 607, 643, 666, 679, 695, 768, 784, 817, 865], "ζ = 1/2*": [42, 46, 62, 64, 74, 106, 108, 120, 138, 140, 144, 165, 174, 176, 180, 190, 203, 209, 209, 241, 241, 247, 256, 276, 290, 300, 317, 341, 360, 361, 368, 380, 397, 405, 417, 426, 464, 476, 538, 609, 649, 662, 685, 688, 784, 787, 809, 861], "ζ = 1": [17, 44, 62, 77, 98, 99, 114, 117, 121, 130, 141, 160, 163, 169, 176, 201, 207, 210, 220, 237, 243, 258, 267, 293, 294, 294, 301, 306, 357, 366, 378, 382, 391, 394, 427, 444, 454, 473, 536, 629, 635, 650, 674, 708, 783, 784, 841, 846]}, "(0, ζ, 0)": {"ζ = 0": [0, 0, 0, 44, 49, 91, 93, 100, 132, 136, 138, 149, 168, 174, 175, 198, 207, 209, 211, 216, 242, 262, 266, 268, 280, 323, 333, 340, 341, 376, 389, 391, 394, 406, 419, 449, 464, 487, 530, 575, 607, 676, 679, 695, 780, 814, 817, 865], "ζ = 1/2*": [-21, 31, 52, 62, 95, 106, 108, 109, 120, 124, 132, 148, 158, 169, 188, 193, 196, 214, 222, 226, 245, 261, 264, 276, 288, 311, 314, 322, 355, 368, 372, 386, 397, 411, 431, 434, 466, 478, 534, 593, 622, 664, 681, 697, 780, 795, 838, 856], "ζ = 7/12*": [-21, 37, 54, 67, 97, 107, 110, 117, 122, 124, 130, 147, 156, 168, 187, 197, 199, 214, 220, 230, 245, 260, 264, 279, 292, 307, 311, 317, 359, 367, 368, 385, 394, 411, 431, 433, 467, 475, 535, 600, 626, 662, 680, 699, 779, 793, 840, 854], "ζ = 1": [17, 44, 62, 77, 98, 99, 114, 117, 121, 130, 141, 160, 163, 169, 176, 201, 207, 210, 220, 237, 243, 258, 267, 293, 294, 294, 301, 306, 357, 366, 378, 382, 391, 394, 427, 444, 454, 473, 536, 629, 635, 650, 674, 708, 783, 784, 841, 846]}, "(0, 0, ζ)": {"ζ = 0": [0, 0, 0, 44, 56, 91, 93, 99, 132, 136, 139, 149, 168, 175, 192, 207, 209, 211, 216, 227, 227, 242, 262, 280, 288, 323, 329, 333, 350, 358, 388, 389, 391, 395, 419, 436, 449, 487, 558, 607, 622, 666, 679, 695, 784, 806, 817, 865], "ζ = 1/4*": [24, 38, 55, 56, 68, 89, 92, 105, 131, 137, 146, 156, 159, 181, 191, 203, 206, 213, 215, 225, 229, 241, 264, 275, 292, 324, 325, 333, 349, 358, 381, 387, 389, 401, 423, 432, 452, 475, 569, 601, 636, 665, 681, 691, 788, 799, 829, 861], "ζ = 1/2": [47, 47, 62, 62, 86, 86, 106, 106, 133, 133, 151, 151, 178, 178, 192, 192, 206, 206, 221, 221, 237, 237, 268, 268, 306, 306, 334, 334, 349, 349, 383, 383, 396, 396, 428, 428, 459, 459, 586, 586, 658, 658, 683, 683, 793, 793, 848, 848]}}, "density_of_states": {"bin_width_cm-1": 50, "percent_of_modes": [3, 9, 11, 11, 10, 8, 7, 9, 7, 4, 1, 1, 4, 6, 0, 4, 2, 2], "percent_imaginary": 0.1}, "mean_frequency_cm-1": null, "zero_point_energy_meV_per_atom": null, "vibrational_entropy_J_per_K_mol_atoms": null, "isochoric_heat_capacity_J_per_K_mol_atoms": null}, "structure": {"cell": {"a": 6.863, "b": 9.468, "c": 7.537, "beta": 112.28}, "sites": [["Sr", "4e", 0, 0.3279, 0.25], ["Hf", "4a", 0, 0, 0], ["V", "4e", 0, 0.6792, 0.25], ["O", "4e", 0, 0.0733, 0.25], ["O", "8f", 0.0953, 0.2053, 0.61], ["O", "8f", 0.1785, 0.4412, 0.915]], "relaxed_in": "r²SCAN+U (U = 1 eV on V)", "starting_structure": "a calculated one from the Alexandria database"}, "ground_state": {"method": "r²SCAN+U", "program": "our DFT code", "energy_above_hull_meV_per_atom": 66, "magnetic_order": "ferromagnetic", "kind_of_order_is_decided_in_this_method": false}, "notes_on_the_results": {"notes": ["The force constants are from frozen waves at 6 distinct wavevectors, on a superlattice that is at least 11 Å across. One more wave was calculated, where the interpolation was imaginary.", "There are imaginary modes at 1 of the 7 wavevectors that were calculated. The lowest calculated mode is 11i cm⁻¹ at q = (0, 2/3, 0). It has 76% of its kinetic energy on Sr, and moves the atoms mostly along c. Sr moves furthest. So the crystal would probably distort at 0 K, unless zero-point motion prevents it. Heat can make such a structure stable, which harmonic phonons can't show. The interpolation between the waves goes down to 21i cm⁻¹, which may be its own error.", "At q = (0, 2/3, 0) it gave 19i, and a frozen wave 11i.", "The optical frequencies at Γ are without the shift of the longitudinal modes, which takes none above the highest.", "The sums over the modes don't count as values, since they need every mode to be real. With every imaginary mode taken as a real one of the same size, the sums over the zone give a mean frequency of 338 cm⁻¹, a zero-point energy of 62.8 meV per atom, and at 298 K an entropy of 22.5 and a heat capacity of 19.5 J/(K·mol of atoms). The lowest gap in the spectrum runs from 487 to 530 cm⁻¹.", "The forces are those of its calculated ferromagnetic order at 0 K.", "The dispersion's lines are in the reciprocal axes of the conventional cell, and run from Γ up to the wave that doubles the primitive cell. A point with * is interpolated, which is least sure for the lowest branches, and can make a real mode imaginary. At ζ = 0 the longitudinal modes have their shift for that direction. A mode with * that lies below the lowest calculated one may be the interpolation's own error. Here the interpolation may well make the lowest modes too soft.", "The remaining notes are on the crystal's structure and ground state.", "The magnetic order is undecided, since the lowest states are too close to rank with confidence.", "The gap depends on the order: in r²SCAN+U and on the same k-points, another state, with opposed spins and no net moment, has a gap that is 0.31 eV wider."]}, "run_times": {"this_property": ["Our DFT code, r²SCAN+U single point, 151 runs (spin-polarised): from 39 s (16 atoms, 240 k-points) to 8.9 min (48 atoms, 80 k-points) on 16 vCPUs, summing to 8.7 h.", "Our DFT code, PBEsol+U single point, 4 runs (16 atoms, spin-polarised): from 8 s (24 k-points, light settings) to 15 s (45 k-points) on 4 vCPUs (Intel Xeon), summing to 46 s.", "Our DFT code, PBEsol+U single point, 2 runs (16 atoms, spin-polarised): 9 s (192 k-points) and 9 s (180 k-points) on 16 vCPUs (AMD EPYC).", "Our DFT code, PBEsol+U search for the lowest filling of the orbitals, 2 runs (16 atoms, 18 k-points, spin-polarised, light settings): 10 to 88 s each on 4 vCPUs (Intel Xeon).", "Our DFT code, PBEsol+U relaxation (16 atoms, 100 k-points, spin-polarised, 6 steps): 17 s on 16 vCPUs (AMD EPYC).", "Our DFT code, PBEsol+U single point with band energies, 2 runs (16 atoms, 180 k-points, spin-polarised): 9 s (bands at 20 k-points) and 31 s (bands at 196 k-points) on 16 vCPUs.", "Our DFT code, PBEsol+U DFPT permittivity and Born charges with their ground state (16 atoms, 96 k-points, further k-points of its own for the field's response, spin-polarised): 2.7 min on 16 vCPUs (Intel Xeon).", "phonopy, phonon spectrum and thermal properties from given force constants (16 atoms): 5 s on 4 vCPUs (AMD EPYC).", "phonopy, phonon density of states from given force constants (16 atoms): 2 s on 4 vCPUs (AMD EPYC).", "phonopy, phonon dispersion from given force constants (16 atoms): 2 s on 4 vCPUs (AMD EPYC).", "Together these used 140 vCPU-hours."]}}